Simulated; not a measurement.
{"formula": "CaNi2B2", "space_group": "C2/c", "property": "Bader charges", "method": {"name": "r²SCAN, with Bader's analysis of the density", "program": "our DFT code", "known_error": "In our tests on over 100 crystals, our DFT code's and VASP's mean charges of an element differed by 0.01 e in the median, and by about 0.3 e at most, in perchlorates, where our DFT code's match a calculation with all the electrons."}, "notes": ["A Bader charge is not an oxidation state: in a salt it's usually smaller, and in an alloy it also counts how the atoms share the space.", "Our own script averages the atoms' charges, and gives any maximum of the density on a bond between two like atoms of a non-metal or metalloid to those atoms.", "Electrons between the atoms, as in an electride, count as an atom's unless the density has a maximum there."], "values": {"mean_charges_e": {"Ca": 1.39, "Ni": -0.23, "B": -0.47}, "mean_basin_volumes_Å3": {"Ca": 12.3, "Ni": 13.8, "B": 10.3}}, "structure": {"cell": {"a": 8.419, "b": 5.31, "c": 6.795, "beta": 127.11}, "sites": [["Ca", "4e", 0, 0.123, 0.25], ["Ni", "8f", 0.1239, 0.4076, 0.7024], ["B", "8f", 0.1731, 0.3302, 0.0269]], "relaxed_in": "r²SCAN", "starting_structure": "a calculated one, made by putting other elements into a structure from the Materials Project or the Crystallography Open Database and relaxing it with the learned potential PET-OMat"}, "ground_state": {"method": "r²SCAN", "program": "our DFT code", "energy_above_hull_meV_per_atom": 0, "magnetic_order": "none"}, "run_times": {"this_property": ["Our DFT code, r²SCAN single point with Bader charges (10 atoms, 720 k-points): 15 s on 16 vCPUs (AMD EPYC)."]}}